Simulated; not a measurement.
{"formula": "C14H13N3O7Zn", "space_group": "P-1", "property": "orbital make-up of the electronic states", "method": {"name": "r²SCAN+rVV10, with Löwdin's projections of the states", "program": "our DFT code", "known_error": "In our tests on 61 crystals, our DFT code and VASP agreed within 0.05 eV on a centre and 1 point on a share nine times in ten, but another choice of orbitals often changes a share by 10 to 60% of itself, and typically moves a centre by 0.1 eV, or by 0.3 for an early metal's d and 0.7 for a metal's p."}, "notes": ["Our DFT code projects the states on free atoms' orbitals, made orthogonal by Löwdin's method, and our own script averages over energy, so counts and shares are approximate.", "A shell's centre is the mean energy of the middle 80% of its filled states, over all its element's atoms, and its marks are the means around their 10% and 90% points. Its count includes its share of the bonds, so a formally empty shell has one too.", "In our tests against measurement (in arXiv:1505.05245 and arXiv:2007.11150), r²SCAN put the d states of Zn and Cd 1.6 to 3.2 eV too high.", "Energies are from the valence-band top, and states are counted down to −12 eV, or −17 for Zn 3d. A shell may have gaps between its marks, so its centre is a mean and needn't be a level. Weight in a distant band can pull a mark far out, and the centre too.", "The shares of the highest filled and the lowest empty state are means over any states that are degenerate with them. Those within 0.3 eV can differ, since a flatter band nearby can outweigh that state.", "The rest of the states lies in shells that aren't named, such as most elements' outer s, or in no orbital, as between the atoms. Most metals' empty p shells aren't projected on, so their neighbours' counts and shares take in part of that weight.", "The remaining notes are on the crystal's structure and ground state.", "In a crystal of molecules, the gap in r²SCAN+rVV10 was typically 35 to 45% narrower than by G₀W₀ in our tests."], "caution": "Some of these results are doubtful; see the notes after them.", "values": {"filled_shells": {"N 2p": {"electrons_per_atom": 3.0, "centre_eV": -5.29, "lower_mark_eV": -9.2, "upper_mark_eV": -1.1}, "H 1s": {"electrons_per_atom": 0.6, "centre_eV": -6.2, "lower_mark_eV": -10.1, "upper_mark_eV": -2.9}, "Zn 3d": {"electrons_per_atom": 10.0, "centre_eV": -4.52, "lower_mark_eV": -5.8, "upper_mark_eV": -2.7}, "C 2p": {"electrons_per_atom": 2.7, "centre_eV": -5.16, "lower_mark_eV": -9.8, "upper_mark_eV": -1.3}, "O 2p": {"electrons_per_atom": 4.7, "centre_eV": -4.08, "lower_mark_eV": -8.7, "upper_mark_eV": -1.2}}, "shares_within_0.3_eV_of_the_valence_band_top_percent": {"C 2p": 61, "O 2p": 26, "N 2p": 10, "H 1s": 2, "Zn 3d": 1, "the rest": 1}, "shares_within_0.3_eV_of_the_conduction_band_bottom_percent": {"C 2p": 73, "N 2p": 14, "O 2p": 7, "H 1s": 2, "the rest": 4}, "shares_of_the_highest_filled_state_percent": {"C 2p": 56, "O 2p": 25, "N 2p": 16, "H 1s": 2, "Zn 3d": 1, "the rest": 1}, "shares_of_the_lowest_empty_state_percent": {"C 2p": 71, "N 2p": 15, "O 2p": 7, "H 1s": 4, "the rest": 4}}, "structure": {"cell": {"a": 8.052, "b": 8.383, "c": 11.431, "alpha": 98.52, "beta": 93.7, "gamma": 105.79}, "sites": [["N", "2i", 0.0199, 0.3152, 0.2498], ["N", "2i", 0.1691, 0.9524, 0.6708], ["N", "2i", 0.338, 0.6392, 0.5204], ["H", "2i", 0.0007, 0.6909, 0.4201], ["H", "2i", 0.1129, 0.105, 0.989], ["H", "2i", 0.2018, 0.902, 0.0263], ["H", "2i", 0.2025, 0.9424, 0.358], ["H", "2i", 0.2071, 0.2831, 0.3727], ["H", "2i", 0.1995, 0.1728, 0.2288], ["H", "2i", 0.2454, 0.4631, 0.2032], ["H", "2i", 0.2894, 0.6854, 0.1184], ["H", "2i", 0.315, 0.3232, 0.581], ["H", "2i", 0.4129, 0.0883, 0.6394], ["H", "2i", 0.4131, 0.4992, 0.8348], ["H", "2i", 0.4283, 1.0104, 0.8854], ["H", "2i", 0.4722, 0.8463, 0.9118], ["Zn", "2i", 0.236, 0.7462, 0.7219], ["C", "2i", -0.0006, 0.0565, 0.3283], ["C", "2i", 0.0356, 0.5601, 0.1565], ["C", "2i", 0.0464, 0.2085, 0.606], ["C", "2i", 0.0651, 0.9299, 0.3602], ["C", "2i", 0.0678, 0.1965, 0.9482], ["C", "2i", 0.1056, 0.8075, 0.0603], ["C", "2i", 0.1058, 0.4411, 0.2058], ["C", "2i", 0.1176, 0.2107, 0.2944], ["C", "2i", 0.1432, 0.4442, 0.8505], ["C", "2i", 0.1548, 0.6858, 0.1121], ["C", "2i", 0.1916, 0.3186, 0.9052], ["C", "2i", 0.2218, 0.2176, 0.6058], ["C", "2i", 0.2778, 0.0873, 0.6386], ["C", "2i", 0.3719, 0.3122, 0.9135], ["O", "2i", 0.1818, 0.5793, 0.5386], ["O", "2i", 0.2608, 0.5549, 0.8086], ["O", "2i", 0.3919, 0.5979, 0.426], ["O", "2i", 0.4203, 0.2047, 0.9593], ["O", "2i", 0.4351, 0.8995, 0.8486], ["O", "2i", 0.4367, 0.7457, 0.6055], ["O", "2i", 0.4836, 0.426, 0.8682]], "relaxed_in": "r²SCAN+rVV10", "starting_structure": "a measured one from the Crystallography Open Database"}, "ground_state": {"method": "r²SCAN+rVV10", "program": "our DFT code", "energy_above_hull_meV_per_atom": 296, "magnetic_order": "none"}, "notes_on_the_results": {"notes": ["What a shell has below the lowest energy that is counted, as in the 2s bands of N, O and F, is left out, so its count can be short. That limit may run through a band here, so the marks and centres of H 1s may depend on it.", "The remaining notes are on the crystal's structure and ground state.", "Its volume ends 7% smaller than in the measured structure from which it began. The calculation leaves out thermal and zero-point expansion."]}, "run_times": {"this_property": ["Our DFT code, r²SCAN+rVV10 single point with density of states (76 atoms, 48 k-points, 280-point k-mesh for the density of states): 4.0 min on 16 vCPUs (Intel Xeon)."]}}